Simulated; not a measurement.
{"formula": "C10H7Cl2NO", "space_group": "P-1", "property": "band gap", "method": {"name": "HSE06, without phonons or spin–orbit coupling, but for the values that name the coupling", "program": "dft", "known_error": ""}, "notes": ["HSE06's band edges were sought on its k-mesh, at points where the ground state's bands lie at or near their edges, and where its own levels pointed to a narrower gap. So a place that symmetry doesn't fix is usually taken from those bands, and is only rough.", "Coordinates of k are in the reciprocal axes of the conventional cell."], "values": {"band_gap_eV": 3.31, "gap_type": "indirect", "valence_top_at": "zone-boundary point k = (0.5, 0, −0.5)", "conduction_bottom_at": "near k = (0.33, 0.13, 0)", "least_direct_gap_eV": 3.36, "least_direct_gap_at": "near k = (0.5, −0.2, 0)", "band_gap_with_spin_orbit_eV": 3.31}, "structure": {"cell": {"a": 7.173, "b": 8.768, "c": 8.866, "alpha": 115.48, "beta": 102.98, "gamma": 104.95}, "sites": [["C", "2i", 0.2034, 0.4278, 0.2781], ["C", "2i", 0.2116, 0.7872, 0.1729], ["C", "2i", 0.2121, 0.698, 0.2732], ["C", "2i", 0.2306, 0.9657, 0.2506], ["C", "2i", 0.229, 0.7888, 0.4504], ["C", "2i", 0.2497, 0.0642, 0.4318], ["C", "2i", 0.2475, 0.9729, 0.5319], ["C", "2i", 0.2671, 0.0803, 0.7126], ["C", "2i", 0.2895, 0.331, 0.6698], ["C", "2i", 0.2875, 0.2599, 0.7847], ["H", "2i", 0.0744, 0.4153, 0.3244], ["H", "2i", 0.188, 0.2914, 0.182], ["H", "2i", 0.1975, 0.7098, 0.0345], ["H", "2i", 0.2336, 0.037, 0.1767], ["H", "2i", 0.2308, 0.7227, 0.529], ["H", "2i", 0.3002, 0.3429, 0.9218], ["H", "2i", 0.3517, 0.4983, 0.3937], ["O", "2i", 0.1971, 0.5233, 0.1821], ["N", "2i", 0.2716, 0.2424, 0.5031], ["Cl", "2i", 0.2674, 0.9853, 0.8477], ["Cl", "2i", 0.3225, 0.5618, 0.7597]], "relaxed_in": "r²SCAN+rVV10", "starting_structure": "a measured one from the Crystallography Open Database"}, "ground_state": {"method": "r²SCAN+rVV10", "program": "dft", "energy_above_hull_meV_per_atom": 309, "band_gap_eV": 2.59, "magnetic_order": "none"}, "notes_on_the_results": {"notes": ["Spin–orbit coupling doesn't change the gap in r²SCAN on this structure, and so is taken not to change HSE06's.", "The remaining notes are on the crystal's structure and ground state.", "Its volume ends 7% smaller than in the measured structure from which it began. The calculation leaves out thermal and zero-point expansion."]}, "run_times": {"this_property": ["HSE06 single point with band energies (42 atoms, 36 k-points, bands at 8 k-points): 25 s on 32 vCPUs (AMD EPYC).", "r²SCAN single point, 2 runs (42 atoms): 9 s (36 k-points) and 22 s (96 k-points) on 16 vCPUs (AMD EPYC).", "r²SCAN single point with band energies, 3 runs (42 atoms, 36 k-points): from 10 s (bands at 15 k-points) to 25 s (bands at 94 k-points) on 16 vCPUs (AMD EPYC), summing to 49 s.", "r²SCAN+SOC single point with band energies (42 atoms, 36 k-points, with a search for the band edges over many further k-points): 26 s on 16 vCPUs (AMD EPYC).", "Together these used 42 vCPU-minutes.", "Of these, the runs added for a study of the band edges with spin–orbit coupling (methods run: r²SCAN, r²SCAN+SOC) used 28 vCPU-minutes.", "A calculation may also rest on runs that weren't added for it."]}}